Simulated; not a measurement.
{"material": "amorphous SiO₂/largely crystalline HfO₂ with an oxide layer of 75% Sr and 25% Y", "family": "dipole layers between amorphous silica and largely crystalline hafnia", "design": {"dopant": "Y", "codopant": "Sr", "share": 75}, "added_cations_1e14_per_cm2": {"Sr": 5.44, "Y": 1.81}, "method": "Learned potentials made this structure. NEP89 quenched the two films, and PET-MAD relaxed them, and then, with every mass set to 25 u, melted the middle of the stack at 5000 K, held it at 3200 K for 4.5 ps, cooled it to 1400 K in 9 ps and then to 100 K, and relaxed it. r²SCAN at 500 eV (PAW, Γ point, dipole correction) then relaxed it for up to 12 steps, towards 0.12 eV/Å. Atoms tagged 0 stayed where the potentials put them, and those tagged 2 moved as one body. The undoped stacks' and crystalline oxides' values were calculated beforehand in the DFT code, with the same PAW files. A threshold shift is the vacuum step of a blank, which is the same stack with a layer of HfO₂, less this stack's.", "check_against_measurements": "This method missed its check: for six elements, differences between mean shifts were 0.32 V off, where 0.25 was allowed and predicting no change gives 0.44. That supports a large change's direction, and not its size. The other quantities are unchecked. Measured with Sr alone, in other stacks: the most negative of five caps of unknown dose (Kirsch et al., Applied Physics Letters, 2008), whose shifts were 0.25 to 0.6 V in size (Sivasubramani et al., VLSI Symposium 2007). Measured with Y alone, in other stacks: −0.14 V for 0.1 nm of its oxide, and −0.22 V for 0.7 nm (Zheng et al., IEEE Transactions on Electron Devices, 2022).", "limits": "There is no silicon channel, gate metal or fixed charge, and the layer was put at the interface by hand. The potentials have no explicit long-range electrostatics. PET-MAD's energies favour large dipoles more than r²SCAN's do, so it probably exaggerates differences between layers. The slab's free faces can set its gap. The melt's height is fixed by an assumed volume for each oxide, which the added thickness mostly repeats.", "note": "This is one small glass. Its step scatters from glass to glass by 0.6 to 1.2 V, depending on the layer, so only the mean of many is a prediction. A state's shares are as the DFT code divides it among the atoms, and another division would give other shares.", "zero_of_the_shifts": "The blank only adds HfO₂ to HfO₂, which should shift nothing, yet its vacuum step lies 0.26 ± 0.05 V from that of the stack with no layer, for an unknown cause. So the zero of these shifts is unsure by about that much, and those from the blank were mostly more negative than the measured ones.", "threshold_shift_of_all_cells_V": {"mean": -1.021, "standard_error": 0.069, "cells": 126, "mean_from_the_stack_with_no_layer": -0.76}, "r2SCAN": {"vacuum_step_hafnia_less_silica_eV": -0.466, "slab_gap_eV": 3.646, "highest_filled_state_shares": {"Si": 0.0, "O": 0.93, "Hf": 0.01, "Sr": 0.03, "Y": 0.03}, "lowest_empty_state_shares": {"Si": 0.11, "O": 0.63, "Hf": 0.07, "Sr": 0.07, "Y": 0.13}, "threshold_shift_V": -0.93, "largest_force_left_eV_per_angstrom": 0.056, "dopants": {"Sr": {"effective_coordination_number": 4.81, "oxygen_bond_angstrom": 2.474, "share_of_its_oxygens_on_Si": 0.27, "share_of_its_oxygens_on_Hf": 0.73}, "Y": {"effective_coordination_number": 3.88, "oxygen_bond_angstrom": 2.187, "share_of_its_oxygens_on_Si": 0.0, "share_of_its_oxygens_on_Hf": 0.71}}, "Si_O_Si_bridges": 45, "oxygens_on_one_Si": 6, "O_O_bonds": 0}, "structure_from_the_learned_potentials": {"cell_angstrom": [10.5, 10.5, 29.0], "elements": "Si O O Si O O O O O O O O O O Si O O O O Si O Si O Si O O O Si O O Si O Si Si O O O O O Si O O Si Si Si Si Si O O O O O O Si Si O O O Si Si Si Si O O O O O O Si Si O O O O Hf O O Hf Hf O O Hf O O O O O Hf Hf O O Hf Hf O O Hf O O O O O Hf O O O Hf Hf Hf O O Hf O O O Hf O O O O O O O O Hf O Hf Hf Hf Hf O O O O O O O O Hf Hf Hf Hf O O O O Sr O Sr O Sr Sr O Y Sr O O O O Sr O Y", "tags": "10011111001101001000000010101101100110010001010000011001001111001111100122122122222111111222112121112121222112121222112211221121211122121222111111111111111111111", "positions_angstrom": [[5.485, 5.313, 9.825], [6.033, 1.217, 6.244], [3.886, 8.082, 8.56], [3.138, 5.382, 11.605], [0.265, 2.787, 11.169], [10.246, 7.725, 11.268], [10.337, 0.754, 9.472], [4.054, 5.913, 10.362], [4.447, 2.524, 7.97], [1.002, 2.716, 5.207], [2.383, 1.764, 9.868], [8.4, 2.006, 11.747], [8.086, 0.843, 7.93], [1.563, 7.772, 9.716], [3.244, 1.565, 8.5], [6.092, 9.52, 7.776], [1.585, 5.849, 11.445], [9.304, 9.105, 7.979], [6.905, 5.936, 5.972], [1.547, 9.244, 5.811], [5.449, 5.414, 8.223], [9.769, 4.477, 8.44], [0.288, 3.91, 7.339], [2.596, 6.413, 5.934], [6.73, 0.047, 12.136], [10.462, 9.365, 5.532], [8.45, 9.536, 10.211], [6.982, 0.121, 6.946], [7.984, 7.485, 12.135], [6.794, 6.088, 10.391], [2.14, 1.703, 5.822], [8.753, 4.732, 11.787], [7.5, 5.92, 11.857], [4.805, 9.402, 8.747], [7.857, 9.764, 5.878], [8.984, 3.466, 9.443], [3.583, 6.226, 12.894], [8.753, 5.523, 7.749], [1.642, 5.239, 5.336], [4.821, 3.057, 11.69], [5.622, 3.816, 6.071], [9.032, 7.354, 5.915], [8.516, 5.862, 6.185], [8.077, 0.703, 12.724], [4.952, 2.414, 6.42], [0.946, 1.363, 10.596], [9.152, 8.893, 6.343], [4.192, 6.049, 5.914], [2.104, 0.169, 5.27], [2.278, 7.878, 5.229], [9.487, 4.816, 5.324], [5.344, 3.092, 13.22], [3.34, 3.786, 11.718], [5.515, 5.344, 6.587], [2.284, 7.912, 8.311], [5.129, 9.516, 10.328], [2.138, 6.531, 7.489], [2.01, 1.713, 7.458], [9.068, 10.395, 8.938], [8.92, 8.669, 11.507], [0.615, 6.639, 10.427], [9.201, 3.263, 11.068], [3.814, 0.082, 8.338], [1.738, 9.137, 7.414], [0.025, 5.548, 9.45], [1.216, 0.302, 11.747], [5.65, 3.856, 10.528], [4.827, 1.549, 11.1], [5.22, 0.047, 11.604], [0.465, 4.179, 5.749], [3.65, 2.209, 5.472], [6.559, 5.578, 13.082], [7.425, 10.181, 23.727], [2.177, 3.17, 23.744], [7.644, 8.242, 19.656], [2.177, 10.175, 23.732], [4.62, 6.667, 23.793], [2.366, 8.243, 19.614], [6.049, 3.17, 22.253], [9.864, 3.174, 23.79], [7.424, 3.178, 23.72], [0.804, 10.176, 22.26], [9.866, 6.677, 23.784], [2.038, 8.34, 14.261], [3.966, 8.975, 18.724], [9.8, 10.235, 16.246], [4.121, 1.25, 18.848], [5.063, 3.055, 18.105], [7.352, 4.881, 19.646], [2.176, 6.677, 23.743], [4.62, 3.165, 23.788], [0.806, 3.177, 22.269], [1.953, 4.974, 19.553], [4.577, 6.036, 15.514], [10.189, 4.925, 21.975], [5.433, 10.22, 18.175], [2.213, 8.423, 21.78], [1.378, 10.208, 19.998], [6.59, 10.154, 20.042], [5.598, 10.161, 16.244], [7.461, 8.425, 21.775], [10.24, 6.891, 18.051], [10.188, 8.426, 21.969], [6.724, 8.526, 17.94], [2.216, 4.928, 21.787], [8.719, 8.426, 23.357], [3.469, 1.418, 23.366], [7.701, 1.664, 19.714], [3.309, 6.442, 19.432], [7.463, 4.933, 21.771], [2.262, 1.56, 19.55], [4.62, 10.168, 23.791], [9.404, 6.888, 16.255], [9.866, 10.176, 23.783], [8.716, 1.425, 23.354], [7.46, 1.426, 21.769], [1.298, 1.373, 17.855], [6.299, 6.724, 20.165], [10.188, 1.428, 21.97], [4.933, 1.418, 21.969], [2.29, 1.732, 15.072], [3.121, 3.621, 18.446], [4.938, 4.922, 21.978], [3.468, 8.417, 23.366], [6.075, 3.151, 20.15], [2.81, 6.61, 14.67], [8.716, 4.925, 23.357], [0.073, 10.201, 18.03], [6.05, 10.171, 22.258], [1.18, 3.157, 20.199], [8.599, 3.391, 19.365], [9.431, 8.686, 18.889], [2.213, 1.43, 21.781], [4.936, 8.419, 21.975], [0.857, 6.717, 20.128], [7.426, 6.676, 23.736], [1.261, 8.34, 17.912], [0.807, 6.676, 22.266], [6.055, 6.672, 22.263], [3.472, 4.918, 23.371], [5.786, 4.534, 14.704], [9.152, 0.789, 18.82], [6.557, 1.587, 18.035], [0.874, 5.216, 17.905], [1.472, 5.265, 14.988], [7.8, 8.998, 15.714], [8.606, 6.356, 19.122], [2.531, 8.767, 11.946], [8.005, 0.993, 14.267], [4.504, 1.1, 14.695], [8.319, 2.112, 16.351], [9.127, 9.854, 12.631], [9.651, 5.137, 15.0], [0.762, 0.147, 14.304], [5.005, 3.146, 16.094], [7.588, 4.358, 15.327], [4.254, 10.078, 12.758], [10.188, 3.326, 15.8], [4.988, 6.826, 17.839], [6.129, 4.749, 18.078], [1.708, 3.24, 16.378]]}, "structure_after_r2SCAN": {"cell_angstrom": [10.5, 10.5, 29.0], "elements": "Si O O Si O O O O O O O O O O Si O O O O Si O Si O Si O O O Si O O Si O Si Si O O O O O Si O O Si Si Si Si Si O O O O O O Si Si O O O Si Si Si Si O O O O O O Si Si O O O O Hf O O Hf Hf O O Hf O O O O O Hf Hf O O Hf Hf O O Hf O O O O O Hf O O O Hf Hf Hf O O Hf O O O Hf O O O O O O O O Hf O Hf Hf Hf Hf O O O O O O O O Hf Hf Hf Hf O O O O Sr O Sr O Sr Sr O Y Sr O O O O Sr O Y", "tags": "10011111001101001000000010101101100110010001010000011001001111001111100122122122222111111222112121112121222112121222112211221121211122121222111111111111111111111", "positions_angstrom": [[5.5, 5.318, 9.822], [6.033, 1.217, 6.244], [3.886, 8.082, 8.56], [3.18, 5.415, 11.62], [0.287, 2.805, 11.129], [10.294, 7.727, 11.293], [10.365, 0.774, 9.427], [4.053, 5.89, 10.327], [4.447, 2.524, 7.97], [1.002, 2.716, 5.207], [2.401, 1.804, 9.862], [8.448, 2.012, 11.748], [8.086, 0.843, 7.93], [1.573, 7.756, 9.715], [3.244, 1.565, 8.5], [6.092, 9.52, 7.776], [1.606, 5.808, 11.436], [9.304, 9.105, 7.979], [6.905, 5.936, 5.972], [1.547, 9.244, 5.811], [5.449, 5.414, 8.223], [9.769, 4.477, 8.44], [0.288, 3.91, 7.339], [2.596, 6.413, 5.934], [6.771, 0.075, 12.114], [10.462, 9.365, 5.532], [8.503, 9.558, 10.214], [6.982, 0.121, 6.946], [8.014, 7.494, 12.084], [6.81, 6.117, 10.338], [2.14, 1.703, 5.822], [8.761, 4.746, 11.712], [7.528, 5.938, 11.799], [4.805, 9.402, 8.747], [7.857, 9.764, 5.878], [8.987, 3.446, 9.416], [3.627, 6.397, 12.809], [8.753, 5.523, 7.749], [1.642, 5.239, 5.336], [4.903, 3.091, 11.73], [5.622, 3.816, 6.071], [9.032, 7.354, 5.915], [8.516, 5.862, 6.185], [8.119, 0.712, 12.724], [4.952, 2.414, 6.42], [0.961, 1.382, 10.566], [9.152, 8.893, 6.343], [4.192, 6.049, 5.914], [2.104, 0.169, 5.27], [2.278, 7.878, 5.229], [9.487, 4.816, 5.324], [5.529, 3.116, 13.216], [3.434, 3.839, 11.842], [5.515, 5.344, 6.587], [2.284, 7.912, 8.311], [5.137, 9.55, 10.323], [2.138, 6.531, 7.489], [2.01, 1.713, 7.458], [9.088, 10.41, 8.929], [8.965, 8.681, 11.507], [0.635, 6.622, 10.441], [9.216, 3.271, 11.045], [3.814, 0.082, 8.338], [1.738, 9.137, 7.414], [0.027, 5.552, 9.447], [1.237, 0.302, 11.694], [5.684, 3.862, 10.515], [4.846, 1.582, 11.139], [5.25, 0.075, 11.609], [0.465, 4.179, 5.749], [3.65, 2.209, 5.472], [6.547, 5.6, 12.985], [7.761, 10.337, 23.653], [2.513, 3.326, 23.67], [7.967, 8.383, 19.602], [2.513, 10.331, 23.658], [4.957, 6.823, 23.719], [2.667, 8.389, 19.547], [6.386, 3.326, 22.179], [10.201, 3.33, 23.716], [7.761, 3.333, 23.646], [1.14, 10.331, 22.186], [10.202, 6.833, 23.71], [2.198, 8.423, 14.256], [4.279, 9.115, 18.697], [10.095, 10.374, 16.171], [4.426, 1.387, 18.802], [5.359, 3.187, 18.069], [7.657, 5.034, 19.567], [2.513, 6.833, 23.669], [4.957, 3.321, 23.714], [1.143, 3.332, 22.195], [2.236, 5.117, 19.468], [4.825, 6.118, 15.436], [10.526, 5.081, 21.901], [5.736, 10.349, 18.144], [2.549, 8.579, 21.706], [1.671, 10.361, 19.927], [6.918, 10.306, 19.98], [5.841, 10.206, 16.223], [7.798, 8.58, 21.701], [10.552, 7.051, 18.015], [10.524, 8.582, 21.895], [7.048, 8.668, 17.896], [2.552, 5.083, 21.713], [9.056, 8.581, 23.283], [3.805, 1.574, 23.292], [8.009, 1.813, 19.635], [3.59, 6.583, 19.309], [7.799, 5.089, 21.697], [2.564, 1.718, 19.489], [4.956, 10.323, 23.717], [9.67, 7.018, 16.238], [10.202, 10.331, 23.709], [9.052, 1.581, 23.28], [7.796, 1.582, 21.695], [1.624, 1.497, 17.781], [6.61, 6.87, 20.086], [10.525, 1.584, 21.896], [5.269, 1.574, 21.895], [2.585, 1.809, 14.995], [3.414, 3.744, 18.405], [5.275, 5.077, 21.904], [3.805, 8.573, 23.292], [6.387, 3.303, 20.07], [3.036, 6.728, 14.657], [9.053, 5.081, 23.284], [0.385, 10.35, 17.956], [6.387, 10.327, 22.184], [1.472, 3.306, 20.125], [8.897, 3.54, 19.283], [9.749, 8.847, 18.833], [2.549, 1.586, 21.707], [5.273, 8.575, 21.901], [1.162, 6.871, 20.048], [7.762, 6.832, 23.662], [1.574, 8.496, 17.834], [1.143, 6.832, 22.192], [6.392, 6.827, 22.189], [3.808, 5.074, 23.297], [6.016, 4.574, 14.69], [9.432, 0.95, 18.677], [6.849, 1.722, 17.958], [1.154, 5.361, 17.816], [1.745, 5.346, 14.941], [8.089, 9.112, 15.677], [8.927, 6.506, 19.084], [2.608, 8.767, 11.919], [8.034, 1.01, 14.265], [4.792, 1.129, 14.678], [8.636, 2.155, 16.296], [9.155, 9.854, 12.643], [9.949, 5.221, 15.06], [1.049, 0.253, 14.255], [5.202, 3.227, 16.06], [7.858, 4.444, 15.211], [4.299, 10.094, 12.769], [10.502, 3.369, 15.74], [5.309, 6.976, 17.765], [6.438, 4.884, 17.987], [2.042, 3.31, 16.298]]}, "run_times": ["melt and quench of 2 cells with the learned potential PET-MAD, 64 runs (161 atoms): 2,506 to 7,075 s each on 4 vCPUs (AMD EPYC, Intel Xeon).", "r²SCAN relaxation, 128 runs (161 atoms): 135 to 1,122 s each on 16 vCPUs (AMD EPYC, Intel Xeon).", "HSE06 single point, 4 runs (161 atoms): 545 to 1,214 s each on 16 vCPUs (AMD EPYC, Intel Xeon)."]}